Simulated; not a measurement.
{"step": "Al(CH3)2Cl* + CuCl* → Al(CH3)2Cl2* + Cu*", "face": "θ-CuAl₂(001)", "about": "Part of a network of reactions for the thermal atomic layer deposition of CuAl2 on itself. The slab was cut from the crystal at rev-vdW-DF2's lattice (a = 6.044, c = 4.870 Å), and is 7.1 Å thick, with its lowest 55% of atoms held and Al outermost. In rev-vdW-DF2 it had the lowest surface energy of 29 endings of 9 low-index faces that aren't polar, each in its smallest cell, at chemical potentials midway between those of the film's equilibria with its two neighbouring solids. In rev-vdW-DF2's tests of this slab with Cl, CO and an adatom, a finer k-mesh than the energies' moved an energy of adsorption by up to 0.07 eV (5.8%), a wider cell (where the site was the same) by 0.02 eV (1.8%), and more held layers by 0.10 eV (8.0%), where the percentages are of those energies' mean size. The film is taken to be this form of the crystal, though it may grow in another, or be amorphous.", "method": "Plane-wave PAW DFT in our DFT code. rev-vdW-DF2 made the structures and vibrations, from starts that learned potentials proposed, and r²SCAN+rVV10, optB88-vdW and RPBE are single points on those structures. optB88-vdW is close kin to rev-vdW-DF2, so their agreement shows little, and RPBE has no dispersion, so it binds large fragments too weakly. A star marks what is adsorbed. Each fragment is alone in its cell on a clean face, where a film that grows is crowded and rough. Energies are electronic, with no zero-point energy unless they say so. The slab is Al64Cu24, with its lowest 48 atoms held, in a cell of 1.46 nm² by 25 Å, with a dipole correction. Its k-mesh is 3×3 for structures and 3×3 for energies, which are extrapolated from a Gaussian smearing of 0.2 eV. Each energy had a search for lower electronic states. rev-vdW-DF2's also tested for a magnet, and the other methods have spin only where it found one. Wavenumbers are with the slab held still, so by the reduced mass the stretch of a bond to one of its atoms is too low, by up to about half where that atom is much the lighter. Reactants and products are each at their lowest found, and apart, from runs that aren't among those timed here. For a metal complex that any cycle doses, a whole silane, H2, O2, O3 and N2O, that is only among the forms in which it lands from the gas. Atoms count as bonded within 1.22 times the sum of their covalent radii plus 0.1 Å, and hollows of different stacking aren't told apart.", "search": "The learned potential PET-MAD began 18 scans and 40 guesses with the bonds half made, and refined the lowest, which it also tried at 24 other places. Another learned potential climbed from 32 copies of the lowest tops. DFT tried 3 of the lowest paths, and a lower one may exist. Moves between sites and conformers are taken to be faster than the step. One calculator jumped between all these structures, which is the likely cause of any warning on its trajectory's energy.", "known_errors": ["Against 15 barriers of small molecules on Ru, Rh, Ir and NiAl, derived from measurements (three are those of functionals that match molecular beams, one of them RPBE), the mean absolute error was 0.41 eV (46% of the mean size) in rev-vdW-DF2, 0.50 (55%) in r²SCAN+rVV10, 0.35 (39%) in optB88-vdW and 0.16 (18%) in RPBE. On average rev-vdW-DF2 put the 7 from the gas 0.56 eV (77%) too low, the 5 splittings on the surface 0.29 eV (31%) too low and the 3 recombinations 0.28 eV (22%) too high. In rev-vdW-DF2, 29 differences between them of over 0.2 eV (0.87 on average) were 58% off, and 86% had the right sign. So rev-vdW-DF2 missed our pass mark (0.2 eV and 25%, with differences under 50% off and 85% right in sign). RPBE met it. Trends between faces are barely tested. No measured case had a halogen, a precursor or a large ligand, or was on Mo or a silicide.", "In all 26 whole reactions that were checked against tabulated enthalpies (of metal halides, carbonyls and RuO₄), all four methods put the way from the gaseous precursor to the film too far uphill, by a mean 1.6 to 1.9 eV a molecule (47% to 57% of the mean size). Their spread doesn't show this error, and how it's shared among the steps is unknown.", "A random 162 steps were searched again on PET-MAD alone, about three times as hard and from another seed. In rev-vdW-DF2 its top was over 0.1 eV lower (about 14% of a typical barrier) in 24, and that much higher in 11. Only 10 of the lower ones were converged saddles that lead to the products, and those were at most 0.5 eV lower.", "As a test of the program alone, VASP made r²SCAN+rVV10 single points on the same structures for 1099 steps of smaller fragments without spin. Its barriers differed from our DFT code's by a mean 0.004 eV (0.6% of their mean size), and by at most 0.03."], "outcome": "The top is a saddle that was converged on DFT's forces, with a negative curvature along its mode. DFT relaxations from its two sides gave the structures before and after it. Those could stop at 0.05 eV/Å, so either may be a shelf and no true minimum.", "top_above_the_reactants_eV": {"r²SCAN+rVV10": 0.47, "optB88-vdW": 0.58, "RPBE": 0.73}, "reaction_energy_eV": {"rev-vdW-DF2": 0.0, "r²SCAN+rVV10": -0.11, "optB88-vdW": -0.05, "RPBE": 0.2, "range": "0.31 eV, of values near zero (0.11 eV without RPBE)", "signs": "differ, but only by RPBE's"}, "rates": {"about": "By transition-state theory, at kT/h over the highest in free energy of the top and the two sides, with no tunnelling, diffusion or count of equivalent paths. Where two fragments meet, a constant is per site, and is to be multiplied by both coverages. The adsorbate's atoms vibrate harmonically on a rigid slab, with imaginary modes and those under 50 cm⁻¹ raised to that, which understates the entropy of what is loosely bound.", "°C": [200, 300, 400], "forward": {"rev-vdW-DF2_zero_point_change_to_the_top_eV": 0.0, "rev-vdW-DF2_prefactor_over_the_top_at_300_°C_per_s": "1.2e+12", "log10_rate_constant_per_s": {"rev-vdW-DF2": [6.3, 7.3, 8.0], "r²SCAN+rVV10": [7.1, 7.9, 8.6], "optB88-vdW": [5.9, 7.0, 7.7], "RPBE": [4.4, 5.7, 6.6], "range": [2.7, 2.2, 2.0], "range_without_RPBE": [1.2, 0.9, 0.9]}}, "backward": {"rev-vdW-DF2_zero_point_change_to_the_top_eV": -0.02, "rev-vdW-DF2_prefactor_over_the_top_at_300_°C_per_s": "2.0e+12", "log10_rate_constant_per_s": {"rev-vdW-DF2": [6.6, 7.6, 8.3], "r²SCAN+rVV10": [6.3, 7.3, 8.1], "optB88-vdW": [5.7, 6.9, 7.7], "RPBE": [6.8, 7.8, 8.5], "range": [1.1, 0.9, 0.8], "range_without_RPBE": [0.9, 0.7, 0.6]}}}, "in_rev-vdW-DF2": {"apart": {"Al(CH3)2Cl*": "Al to 2 Al; Cl to 1 Al", "CuCl*": "Cu to 4 Al and 1 Cu; Cl to 1 Al", "Al(CH3)2Cl2*": "Al to 2 Al; Cl to 1 Al (×2)", "Cu*": "Cu to 4 Al and 2 Cu"}, "along_the_path": {"before": {"eV_against_the_top_on_the_structures_mesh": -0.11, "parting_Cu11–Cl12_Å": 2.35, "forming_Al1–Cl12_Å": 3.6, "bonded": "Al to 3 Al; C to 1 Al; Cl to 1 Al (×2); Cu to 4 Al and 1 Cu"}, "top": {"eV_against_the_top_on_the_structures_mesh": 0.0, "parting_Cu11–Cl12_Å": 2.73, "forming_Al1–Cl12_Å": 2.71, "bonded": "Al to 3 Al; C to 1 Al; Cu to 4 Al and 1 Cu; Cl to 1 Al"}, "after": {"eV_against_the_top_on_the_structures_mesh": -0.51, "parting_Cu11–Cl12_Å": 4.57, "forming_Al1–Cl12_Å": 2.38, "bonded": "Al to 1 Al; C to 1 Al; Cu to 4 Al and 1 Cu; Cl to 1 Al"}}, "at_the_top": {"bonds_to_the_slab_Å": {"Al1–Al(s)": [2.71, 2.89, 3.1], "C2–Al(s)": [2.08], "Cu11–Cu(s)": [2.39], "Cu11–Al(s)": [2.51, 2.63, 2.63, 2.77], "Cl12–Al(s)": [2.31]}, "own_bonds_Å": {"Al1–C2": 2.46, "Al1–C6": 1.97, "Al1–Cl10": 2.29, "Cl10–Cu11": 2.45, "Al1–Cl12": 2.71}, "bader_charge_e": -1.75, "bader_charges_e": {"Al1": 1.61, "C2": -0.8, "C6": -0.69, "Cl10": -0.75, "Cu11": -0.32, "Cl12": -0.82}, "work_function_eV": {"clean": 4.06, "with_it": 4.28}, "d_band_centre_of_the_bonded_atoms_when_clean_eV": -3.8, "largest_move_of_a_slab_atom_Å": 0.54, "wavenumbers_cm-1": "117i 39 55 68 76 84 94 98 121 131 157 164 175 199 228 241 255 328 393 596 611 626 640 694 1171 1221 1359 1395 1398 1408 2900 2928 2938 2998 3006 3026", "structure_Å": "Al1 0.00 0.00 2.36; C2 1.96 1.48 2.50; H3 3.06 1.38 2.48; H4 1.70 0.83 3.36; H5 1.71 2.50 2.83; C6 -0.93 0.99 3.78; H7 -2.02 0.89 3.67; H8 -0.68 2.07 3.75; H9 -0.65 0.60 4.77; Cl10 1.28 -1.80 2.99; Cu11 0.17 -3.23 1.34; Cl12 -1.94 -1.89 2.44; Al(s) 0.90 -1.18 -0.13; Al(s) 1.84 1.57 0.43; Al(s) -1.06 0.76 -0.02; Cu(s) -0.07 -3.25 -1.04; Al(s) 2.06 -4.33 0.11; Al(s) -2.17 -2.28 0.18; Al(s) -1.01 -5.28 0.18"}}, "notes": ["Past the top further bonds part, to give Al(CH3)Cl2* + Cu* + CH3*, so the path doesn't end at the equation's products, and any backward rate follows only from detailed balance."], "doubts": ["Some of these results are doubtful; see the notes after them."], "notes_on_the_results": {"doubts": ["Cu* moves distant atoms of the slab by up to 0.63 Å, so its energy may include a change of the face itself."]}, "run_times": ["a search for a fragment's poses with the learned potential PET-MAD (98 atoms): 1,244 s on 16 vCPUs (AMD EPYC).", "a search for a step's saddles with the learned potential PET-MAD (100 atoms): 2,089 s on 16 vCPUs (AMD EPYC).", "rev-vdW-DF2 search for a saddle and its ends in our DFT code, with the learned potential PET-MAD choosing the steps, 2 runs (100 atoms): 1,151 to 2,344 s each on 16 vCPUs (AMD EPYC).", "rev-vdW-DF2 relaxation of a slab in our DFT code (88 atoms): 45 s on 16 vCPUs (AMD EPYC).", "rev-vdW-DF2 single point on a slab in our DFT code, with a search for lower electronic states, 3 runs (88 to 100 atoms): 29 to 374 s each on 16 vCPUs (AMD EPYC).", "r²SCAN+rVV10 single point on a slab in our DFT code, with a search for lower electronic states, 2 runs (88 to 100 atoms): 112 to 219 s each on 16 vCPUs (AMD EPYC).", "optB88-vdW single point on a slab in our DFT code, with a search for lower electronic states, 2 runs (88 to 100 atoms): 32 to 87 s each on 16 vCPUs (AMD EPYC).", "RPBE single point on a slab in our DFT code, with a search for lower electronic states, 2 runs (88 to 100 atoms): 34 to 65 s each on 16 vCPUs (AMD EPYC).", "searches for saddles and their ends with a learned potential, and not DFT (100 atoms): 31 s on one shared H100.", "rev-vdW-DF2 force constants of an adsorbate by finite differences in our DFT code, 2 runs (100 atoms): 1,180 to 1,279 s each on 16 vCPUs (AMD EPYC)."]}